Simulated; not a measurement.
{"formula": "Mn3Fe2Ti(PO4)6", "space_group": "P1", "property": "electric field gradients and quadrupole couplings", "method": {"name": "r²SCAN+U (U = 1.7 eV on Mn, 2.5 eV on Fe and 1.4 eV on Ti)", "program": "dft", "known_error": "In our tests on 74 crystals, none a known magnet or with a U, 83 quadrupole couplings lay typically 10% from the measured ones, but small ones can be far off, and in four salts with nearly degenerate d orbitals Fe's Mössbauer splittings were mostly 1.6 to 3 times too large."}, "notes": ["The gradients are for atoms at rest. Vzz is the tensor's principal value of largest size. A coupling is the size of eQVzz/h, for the isotope's tabulated quadrupole moment Q (Stone, IAEA, INDC(NDS)-0833, 2021). A site's number counts its element's sites in the structure's order.", "The gradients are those of the magnetic state, whose order, uneven filling of the orbitals or slight distortion can give a site a gradient or an asymmetry that the structure's symmetry forbids. Where it makes a site's atoms differ, the largest is given. An NQR line leaves out the hyperfine field of that order, which would split it.", "The remaining notes are on the crystal's structure and ground state.", "In our tests on oxides, the gap in r²SCAN with a U missed measured ones by 0.5 eV on average, and was about as often too wide as too narrow.", "r²SCAN+U can choose the wrong magnetic order, or give one to a crystal that really has none.", "With a U, an order of the d orbitals can distort a crystal far more than it really does."], "caution": "Some of these results are doubtful; see the notes after them.", "values": {"sites": {"Mn1": {"Vzz_1e21_V_per_m2": -7.38, "asymmetry": 0.3, "Vzz_axis": "towards a neighbouring O", "isotope": "55Mn", "quadrupole_coupling_size_MHz": 58.9, "highest_NQR_line_MHz": 17.4}, "Mn2": {"Vzz_1e21_V_per_m2": 1.09, "asymmetry": 0.63, "Vzz_axis": "at 52° to its shortest bond (to O)", "isotope": "55Mn", "quadrupole_coupling_size_MHz": 8.7, "highest_NQR_line_MHz": 2.45}, "Mn3": {"Vzz_1e21_V_per_m2": -6.8, "asymmetry": 0.14, "Vzz_axis": "towards a neighbouring O", "isotope": "55Mn", "quadrupole_coupling_size_MHz": 54.2, "highest_NQR_line_MHz": 16.2}, "Fe1": {"Vzz_1e21_V_per_m2": 18.1, "asymmetry": 0.24}, "Fe2": {"Vzz_1e21_V_per_m2": 17.9, "asymmetry": 0.14}, "Ti": {"Vzz_1e21_V_per_m2": -1.01, "asymmetry": 0.71, "isotope": "49Ti", "quadrupole_coupling_size_MHz": 6.05, "highest_NQR_line_MHz": 1.23}, "P1": {"Vzz_1e21_V_per_m2": 2.52, "asymmetry": 1.0}, "P2": {"Vzz_1e21_V_per_m2": -2.69, "asymmetry": 0.72}, "P3": {"Vzz_1e21_V_per_m2": 1.47, "asymmetry": 0.06}, "P4": {"Vzz_1e21_V_per_m2": -1.74, "asymmetry": 0.96}, "P5": {"Vzz_1e21_V_per_m2": 1.34, "asymmetry": 0.13}, "P6": {"Vzz_1e21_V_per_m2": 1.75, "asymmetry": 0.91}, "O1": {"Vzz_1e21_V_per_m2": 12.3, "asymmetry": 0.24, "isotope": "17O", "quadrupole_coupling_size_MHz": 7.64, "highest_NQR_line_MHz": 2.27}, "O2": {"Vzz_1e21_V_per_m2": 12.5, "asymmetry": 0.21, "isotope": "17O", "quadrupole_coupling_size_MHz": 7.72, "highest_NQR_line_MHz": 2.29}, "O3": {"Vzz_1e21_V_per_m2": 12.9, "asymmetry": 0.18, "isotope": "17O", "quadrupole_coupling_size_MHz": 7.99, "highest_NQR_line_MHz": 2.38}, "O4": {"Vzz_1e21_V_per_m2": 11.0, "asymmetry": 0.22, "isotope": "17O", "quadrupole_coupling_size_MHz": 6.78, "highest_NQR_line_MHz": 2.02}, "O5": {"Vzz_1e21_V_per_m2": 11.2, "asymmetry": 0.19, "isotope": "17O", "quadrupole_coupling_size_MHz": 6.96, "highest_NQR_line_MHz": 2.07}, "O6": {"Vzz_1e21_V_per_m2": 9.07, "asymmetry": 0.13, "isotope": "17O", "quadrupole_coupling_size_MHz": 5.61, "highest_NQR_line_MHz": 1.68}, "O7": {"Vzz_1e21_V_per_m2": 9.39, "asymmetry": 0.56, "isotope": "17O", "quadrupole_coupling_size_MHz": 5.81, "highest_NQR_line_MHz": 1.65}, "O8": {"Vzz_1e21_V_per_m2": 9.4, "asymmetry": 0.65, "isotope": "17O", "quadrupole_coupling_size_MHz": 5.82, "highest_NQR_line_MHz": 1.63}, "O9": {"Vzz_1e21_V_per_m2": 9.59, "asymmetry": 0.53, "isotope": "17O", "quadrupole_coupling_size_MHz": 5.93, "highest_NQR_line_MHz": 1.7}, "O10": {"Vzz_1e21_V_per_m2": -10.9, "asymmetry": 0.84, "isotope": "17O", "quadrupole_coupling_size_MHz": 6.76, "highest_NQR_line_MHz": 1.84}, "O11": {"Vzz_1e21_V_per_m2": -10.6, "asymmetry": 0.98, "isotope": "17O", "quadrupole_coupling_size_MHz": 6.57, "highest_NQR_line_MHz": 1.74}, "O12": {"Vzz_1e21_V_per_m2": -10.6, "asymmetry": 0.92, "isotope": "17O", "quadrupole_coupling_size_MHz": 6.58, "highest_NQR_line_MHz": 1.76}, "O13": {"Vzz_1e21_V_per_m2": 9.26, "asymmetry": 0.24, "isotope": "17O", "quadrupole_coupling_size_MHz": 5.73, "highest_NQR_line_MHz": 1.7}, "O14": {"Vzz_1e21_V_per_m2": 11.3, "asymmetry": 0.19, "isotope": "17O", "quadrupole_coupling_size_MHz": 7.0, "highest_NQR_line_MHz": 2.09}, "O15": {"Vzz_1e21_V_per_m2": 11.1, "asymmetry": 0.18, "isotope": "17O", "quadrupole_coupling_size_MHz": 6.89, "highest_NQR_line_MHz": 2.05}, "O16": {"Vzz_1e21_V_per_m2": 9.63, "asymmetry": 0.07, "isotope": "17O", "quadrupole_coupling_size_MHz": 5.96, "highest_NQR_line_MHz": 1.79}, "O17": {"Vzz_1e21_V_per_m2": 9.64, "asymmetry": 0.09, "isotope": "17O", "quadrupole_coupling_size_MHz": 5.97, "highest_NQR_line_MHz": 1.79}, "O18": {"Vzz_1e21_V_per_m2": 9.45, "asymmetry": 0.12, "isotope": "17O", "quadrupole_coupling_size_MHz": 5.85, "highest_NQR_line_MHz": 1.75}, "O19": {"Vzz_1e21_V_per_m2": 10.1, "asymmetry": 0.42, "isotope": "17O", "quadrupole_coupling_size_MHz": 6.24, "highest_NQR_line_MHz": 1.81}, "O20": {"Vzz_1e21_V_per_m2": 9.92, "asymmetry": 0.84, "isotope": "17O", "quadrupole_coupling_size_MHz": 6.14, "highest_NQR_line_MHz": 1.67}, "O21": {"Vzz_1e21_V_per_m2": 9.94, "asymmetry": 0.88, "isotope": "17O", "quadrupole_coupling_size_MHz": 6.15, "highest_NQR_line_MHz": 1.66}, "O22": {"Vzz_1e21_V_per_m2": 9.63, "asymmetry": 0.97, "isotope": "17O", "quadrupole_coupling_size_MHz": 5.96, "highest_NQR_line_MHz": 1.58}, "O23": {"Vzz_1e21_V_per_m2": 9.71, "asymmetry": 0.91, "isotope": "17O", "quadrupole_coupling_size_MHz": 6.01, "highest_NQR_line_MHz": 1.61}, "O24": {"Vzz_1e21_V_per_m2": 9.63, "asymmetry": 0.52, "isotope": "17O", "quadrupole_coupling_size_MHz": 5.96, "highest_NQR_line_MHz": 1.71}}}, "structure": {"cell": {"a": 8.26, "b": 8.45, "c": 8.547, "alpha": 119.59, "beta": 118.65, "gamma": 90.03}, "sites": [["Mn", "1a", 0, 0, 0], ["Mn", "1a", 0.1453, 0.7113, 0.4228], ["Mn", "1a", 0.6409, 0.2084, 0.414], ["Fe", "1a", 0.0731, 0.3537, 0.7048], ["Fe", "1a", 0.5725, 0.8546, 0.7066], ["Ti", "1a", 0.504, 0.4947, 0.9942], ["P", "1a", 0.3163, 0.0953, 0.9054], ["P", "1a", 0.3195, 0.3983, 0.501], ["P", "1a", 0.3185, 0.8142, 0.207], ["P", "1a", 0.8125, 0.5974, 0.4882], ["P", "1a", 0.8262, 0.8973, 0.2127], ["P", "1a", 0.842, 0.3207, 0.9301], ["O", "1a", 0.0043, 0.67, 0.5231], ["O", "1a", 0.0103, 0.8579, 0.3335], ["O", "1a", 0.0136, 0.4803, 0.1535], ["O", "1a", 0.1291, 0.0383, 0.8833], ["O", "1a", 0.1347, 0.846, 0.078], ["O", "1a", 0.1382, 0.2441, 0.2992], ["O", "1a", 0.3058, 0.2624, 0.8739], ["O", "1a", 0.3111, 0.4301, 0.6929], ["O", "1a", 0.3118, 0.6167, 0.0404], ["O", "1a", 0.3304, 0.9309, 0.7183], ["O", "1a", 0.3309, 0.7952, 0.385], ["O", "1a", 0.335, 0.5961, 0.5267], ["O", "1a", 0.4992, 0.1442, 0.1083], ["O", "1a", 0.5029, 0.9745, 0.3332], ["O", "1a", 0.5083, 0.3635, 0.5252], ["O", "1a", 0.6425, 0.5219, 0.2586], ["O", "1a", 0.6451, 0.7384, 0.1024], ["O", "1a", 0.6508, 0.3636, 0.8932], ["O", "1a", 0.7719, 0.7525, 0.6448], ["O", "1a", 0.8058, 0.9062, 0.0283], ["O", "1a", 0.8127, 0.1253, 0.9028], ["O", "1a", 0.8345, 0.4328, 0.5217], ["O", "1a", 0.8392, 0.0923, 0.3873], ["O", "1a", 0.8748, 0.3054, 0.7632]], "relaxed_in": "r²SCAN+U (U = 1.7 eV on Mn, 2.5 eV on Fe and 1.4 eV on Ti)", "starting_structure": "a calculated one from the Alexandria database"}, "ground_state": {"method": "r²SCAN+U", "program": "dft", "energy_above_hull_meV_per_atom": 66, "magnetic_order": "ferrimagnetic", "kind_of_order_is_decided_in_this_method": false}, "notes_on_the_results": {"notes": ["By Löwdin's projections, Mn1's d orbitals hold 4.93 electrons, and dxy + dx²−y² − (dxz + dyz)/2 − dz² is −0.49, with z along the axis of Vzz; Mn2's d orbitals hold 4.88 electrons, and dxy + dx²−y² − (dxz + dyz)/2 − dz² is +0.02, with z along the axis of Vzz; Mn3's d orbitals hold 4.92 electrons, and dxy + dx²−y² − (dxz + dyz)/2 − dz² is −0.47, with z along the axis of Vzz. These counts move charge from anions to cations, so they compare only between sites with like neighbours, and to about 0.03 electron. A positive imbalance makes Vzz more positive, but uneven p orbitals, which aren't counted, often outweigh it.", "Where the asymmetry is near 1, Vzz's sign and axis say little.", "The remaining notes are on the crystal's structure and ground state.", "The crystal's relaxation began in space group R3 with 36 atoms in the primitive cell, and didn't keep that symmetry.", "The magnetic order is undecided, since the lowest states are too close to rank with confidence.", "The electrons with a U may settle in several states, and this is the lowest that a search found in this cell."]}, "run_times": {"this_property": ["r²SCAN+U single point with electric field gradients (36 atoms, 5×5×5 k-mesh, spin-polarised): 5.2 min on 16 vCPUs (AMD EPYC).", "r²SCAN+U single point (36 atoms, 5×5×5 k-mesh, spin-polarised): 5.5 min on 16 vCPUs (AMD EPYC).", "Together these used 2.9 vCPU-hours."]}}